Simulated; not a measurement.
{"formula": "CrIrO4", "space_group": "Cmmm", "property": "optical response and colour of a metal", "method": {"name": "r²SCAN+U (U = 1 eV on Cr)", "program": "dft", "known_error": "In our tests on 21 metals, its reflectance near 633 nm missed the measured one by 4 percentage points in the median, but by 19 to 28 in copper, TiN and AuAl₂, and in an earlier test by 38 in VN."}, "notes": ["The spectrum is that of independent particles, without local fields or spin–orbit coupling. The free electrons' damping isn't calculated, but taken as 0.1 eV. The transitions between bands are smeared by 0.1 eV, and their lifetimes, which would smooth peaks and dips, are left out.", "A reflectance is a flat surface's at normal incidence, and the colour is that of its mirror reflection in daylight. They and ε are means over polarisations. The film is free-standing and has that mean ε, and the sunlight is AM1.5G. The sphere is far smaller than the wavelength, and a value for a range is a mean over photon energy. The dip is the lowest clear local minimum from 390 to 750 nm, and its place is only rough.", "These are the figures of the magnetic order that is given, and can change much with that order. The plasma energy and colour can be far off if the moments are false.", "The lowest plasmon is taken as the first energy at which ε₁ rises through zero with an ε₂ under 2, or under 5 if that zero is sharp. The strongest peak of energy loss can lie far higher. Over 8 eV ε₁ often grazes zero, so the plasmon can be many eV wide, and another zero could have counted. Its energy hasn't been tested against measurement.", "The remaining notes are on the crystal's structure and ground state.", "The magnetic orders were compared without spin–orbit coupling, which is strong on Ir, and can change which is lowest.", "r²SCAN+U can choose the wrong magnetic order, or give one to a crystal that really has none."], "caution": "The crystal's structure or ground state is in some doubt; see the notes after the results.", "values": {"unscreened_plasma_energy_of_free_electrons_eV": 2.49, "least_unscreened_plasma_energy_over_polarisations_eV": 2.07, "polarisation_of_plasmon_and_onset": "along c", "lowest_plasmon_eV": 11.68, "interband_onset_eV": null, "reflectance_percent": {"450 nm": 19, "550 nm": 17, "633 nm": 25, "650 nm": 25}, "permittivity_at_633_nm": {"ε1": 2.7, "ε2": 5.1}, "dip_in_reflectance": {"wavelength_nm": 510, "reflectance_percent": 16}, "interband_ε2": {"0.5 eV": 7.2, "0.75 eV": 12, "1 eV": 10, "1.25 eV": 13, "1.5 eV": 7.9, "2 eV": 4.9, "3 eV": 2.9, "5 eV": 3.4}, "colour_CIELAB": {"L*": 51, "a*": 12, "b*": 0, "C*": 12}, "sunlight_absorbed_by_an_opaque_piece_percent": 69, "daylight_through_a_10_nm_film_percent": 70, "width_of_hyperbolic_range_eV": 0.0, "absorption_of_a_small_sphere_in_water_um2_per_um3": {"400 to 700 nm": 12, "700 to 1350 nm": 11}, "mean_interband_ε2_from_800_to_2500_nm": 11}, "structure": {"cell": {"a": 6.291, "b": 6.351, "c": 3.068}, "sites": [["Cr", "2a", 0, 0, 0], ["Ir", "2c", 0.5, 0, 0.5], ["O", "4h", 0.1936, 0, 0.5], ["O", "4i", 0, 0.3057, 0]], "relaxed_in": "r²SCAN+U (U = 1 eV on Cr)", "starting_structure": "a calculated one from the Materials Project"}, "ground_state": {"method": "r²SCAN+U", "program": "dft", "energy_above_hull_meV_per_atom": 0, "magnetic_order": "ferrimagnetic", "kind_of_order_is_decided_in_this_method": false}, "notes_on_the_results": {"notes": ["The free electrons' plasma energy is 2.49 eV (2.3 along a, 2.1 along b and 3.0 along c). The plasmon is given for light polarised along c, where the crystal conducts best. That polarisation's ε₁ first rises through zero at 0.78 eV, but with an ε₂ of 10 that is too damped to count as a plasmon. The lowest zero that is sharp, or has little loss, is the plasmon at 11.68 eV. By axis, the lowest plasmons are: 7.81 eV (a zero at 0.42 eV is too damped) along a, none under 8 eV (a zero at 0.54 eV is too damped) along b and none under 8 eV (a zero at 0.78 eV is too damped) along c.", "Up to 8 eV, the mean ε₂ of the transitions between bands has local peaks of 12 at 0.8 eV, 6.5 at 4.0 eV and 7.8 at 7.0 eV. For light polarised along c, the ε₂ of the transitions between bands is already over 1 at 0.3 eV, the lowest energy that is looked at, so no onset is given. A clear window, in which it stays under 1 just above the plasmon, is looked for only where the plasmon lies under 5 eV.", "At 633 nm, depending on the polarisation, it reflects 30% along a, 22% along b and 23% along c, a contrast of 8 points.", "Between 0.5 and 5 eV, a small sphere of it in water absorbs with its most prominent peak at 4.24 eV, where its cross-section for each volume is 35 μm² per μm³ and ε is 1.9 + 4.3i for the polarisation that absorbs most. The sphere's plasmon needs ε₁ near −3.5 and a small ε₂.", "From 1.31 eV to 1.83 eV, ε₁ is negative for one polarisation and positive for another, and that is the widest of several such stretches. But to count as hyperbolic it has to be larger in size than ε₂ in both, and no such range is 0.05 eV wide. Within that stretch it comes nearest at 1.48 eV, where ε is −1.9 + 12i along a, 1.2 + 5.6i along b and 0.83 + 7.4i along c.", "The remaining notes are on the crystal's structure and ground state.", "The magnetic order is undecided, since the lowest states are too close to rank with confidence.", "The crystal comes out as a metal with its U, which suits insulators: a U favours moments, and an order of charges or orbitals that would open a gap can be missed."]}, "run_times": {"this_property": ["r²SCAN+U single point with independent-particle optics (6 atoms, 1,440 k-points, 360-point k-mesh for the optics, 61 bands, k·p interpolation between the k-points, spin-polarised): 64 s on 4 vCPUs (AMD EPYC)."]}}